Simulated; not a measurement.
{"formula": "Co3Ga3Ge", "space_group": "R-3m", "property": "magnetic ground state among collinear orders", "method": {"name": "r²SCAN", "program": "dft", "known_error": "On metals of V to Ni other than oxides and halides in our tests, it told rightly whether a magnet has a net moment or is an antiferromagnet in 82 of 96, made strong magnets' net moments 14% too large on average, and gave moments to 13 of 22 that have no magnetic order. Its competing phases and elements may have used one too. Put on one zero, their energies agreed within 0.13 meV per atom in nine of ten, but about one magnetic run in fifty ended in another state."}, "notes": ["The moments are spins alone, and a site's is that within a sphere whose radius is about 0.4 of its atom's shortest bond.", "The polarisation is averaged over about 0.1 eV.", "Moments that are too large can reverse the polarisation's sign, as they do in iron.", "r²SCAN puts the magnetic metals Cr, Fe and Co too low in energy beside many of their compounds, so one that has been made can seem unstable, most of all where that element is among its competing phases.", "In our tests r²SCAN made most magnetic metals' net moments too large, a few by over half. A weak moment can be several times too large, and even a large one may not be real."], "caution": "Some of these results are doubtful; see the notes after them.", "values": {"magnetic_order": "ferromagnetic", "kind_of_order_is_decided_in_this_method": true, "net_moment_μB_per_formula_unit": 1.67, "magnetisation_T": 0.21, "site_moments_μB": {"Co": 0.6}, "spin_polarisation_at_fermi_level_percent": 22, "list_of_orders": [{"order": "parallel spins", "energy_meV_per_magnetic_atom": 0}, {"order": "spins opposed in 1/6 of the Co–Co pairs at 2.83 Å and half at 4.89 Å", "energy_meV_per_magnetic_atom": 15.9}, {"order": "spins opposed in 1/3 of the Co–Co pairs at 2.83 Å and all at 4.89 Å", "energy_meV_per_magnetic_atom": 16.0}, {"order": "spins opposed in 1/3 of the Co–Co pairs at 2.83 Å and 2/3 at 4.89 Å", "energy_meV_per_magnetic_atom": 33}]}, "structure": {"cell": {"a": 7.966, "c": 4.949}, "sites": [["Co", "9d", 0.5, 0, 0.5], ["Ga", "9e", 0.5, 0, 0], ["Ge", "3a", 0, 0, 0]], "relaxed_in": "r²SCAN", "starting_structure": "a calculated one from the Alexandria database"}, "ground_state": {"method": "r²SCAN", "program": "dft", "energy_above_hull_meV_per_atom": 73}, "notes_on_the_results": {"notes": ["By their coarse meshes of k-points, the list's energies can be several meV off.", "This is the lowest state found from ten collinear starts. The list's distances and energies, per Co, are from rougher runs with fewer k-points, on the structure relaxed from parallel spins. With the two compared states relaxed and with the full k-points, the best other state lies 11.8 meV per Co higher. The list leaves out further states, from +36 up."]}}